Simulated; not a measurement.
{"formula": "La2Au2Sn", "space_group": "P4/mbm", "property": "orbital make-up of the electronic states", "method": {"name": "r²SCAN, with Löwdin's projections of the states", "program": "our DFT code", "known_error": "In our tests on 61 crystals, our DFT code and VASP agreed within 0.05 eV on a centre and 1 point on a share nine times in ten, but another choice of orbitals often changes a share by 10 to 60% of itself, and typically moves a centre by 0.1 eV, or by 0.3 for an early metal's d and 0.7 for a metal's p."}, "notes": ["Our DFT code projects the states on free atoms' orbitals, made orthogonal by Löwdin's method, and our own script averages over energy, so counts and shares are approximate.", "A shell's centre is the mean energy of the middle 80% of its filled states, over all its element's atoms, and its marks are the means around their 10% and 90% points. Its count includes its share of the bonds, so a formally empty shell has one too.", "Energies are from the Fermi level, and states are counted down to −12 eV, or −17 for La 5d, Sn 5s and Sn 5p. A shell may have gaps between its marks, so its centre is a mean and needn't be a level. Weight in a distant band can pull a mark far out, and the centre too.", "Densities of states are of both spins, and are converged to about 5%, except beside narrow peaks and in dips. Those at the Fermi level are averaged over about 0.1 eV, so beside a steep edge they take in its tail.", "The rest of the states lies in shells that aren't named, such as most elements' outer s, or in no orbital, as between the atoms. Most metals' empty p shells aren't projected on, so their neighbours' counts and shares take in part of that weight.", "The d shell of La is wide enough to take in part of the neighbours' states, so its weight in the filled states and at the Fermi level can be too high.", "The f shell of La is empty in the free atom, so its count is mixed in from other states, and its weight in the filled states and at the Fermi level depends much on the projection.", "These states are calculated without spin–orbit coupling, which would split Au 5d and Sn 5p."], "structure": {"cell": {"a": 8.141, "c": 4.031}, "sites": [["La", "4g", 0.1757, 0.6757, 0], ["Au", "4h", 0.3758, 0.8758, 0.5], ["Sn", "2b", 0, 0, 0.5]], "relaxed_in": "r²SCAN", "starting_structure": "a calculated one from the Open Quantum Materials Database"}, "values": {"filled_shells": {"La 5d": {"electrons_per_atom": 2.2, "centre_eV": -2.66, "lower_mark_eV": -6.2, "upper_mark_eV": -0.3}, "La 4f": {"electrons_per_atom": 0.2, "centre_eV": -2.2, "lower_mark_eV": -5.4, "upper_mark_eV": -0.2}, "Au 5d": {"electrons_per_atom": 9.5, "centre_eV": -5.13, "lower_mark_eV": -5.9, "upper_mark_eV": -4.3}, "Sn 5s": {"electrons_per_atom": 1.5, "centre_eV": -7.22, "lower_mark_eV": -8.2, "upper_mark_eV": -3.4}, "Sn 5p": {"electrons_per_atom": 2.9, "centre_eV": -2.12, "lower_mark_eV": -5.1, "upper_mark_eV": -0.5}}, "states_at_the_fermi_level_per_eV_per_atom": 0.5, "mean_states_per_eV_per_atom_in_ranges_from_the_fermi_level": {"−1.5 to 0 eV": 0.55, "−0.3 to 0 eV": 0.51, "0 to 0.3 eV": 0.55, "0 to 1.5 eV": 0.81}, "shares_at_the_fermi_level_percent": {"La 5d": 52, "Sn 5p": 16, "La 4f": 7, "Au 5d": 3, "Sn 5s": 1, "the rest": 20}, "states_at_the_fermi_level_per_eV_per_atom_of_its_element": {"La 5d": 0.65, "La 4f": 0.093, "Au 5d": 0.043, "Sn 5s": 0.031, "Sn 5p": 0.41}}, "ground_state": {"method": "r²SCAN", "program": "our DFT code", "energy_above_hull_meV_per_atom": 8, "magnetic_order": "none"}, "notes_on_the_results": {"notes": ["Within 1.5 eV of the Fermi level the density of states, per eV and atom and averaged over about 0.1 eV, is highest (1.22) at +1.30 eV. Within 1.5 eV of the Fermi level it is lowest (0.48) at −0.80 eV."]}, "run_times": {"this_property": ["Our DFT code, r²SCAN single point with density of states (10 atoms, 225 k-points, 1,024-point k-mesh for the density of states): 22 s on 16 vCPUs (AMD EPYC)."]}}